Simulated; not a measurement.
{"formula": "Si3N4", "space_group": "P6_3/m", "property": "point defect", "of": {"defect": "Zn on Si's site"}, "method": {"name": "HSE06 supercell at one k-point, with the atoms relaxed from where r²SCAN left them after a search in PBEsol, and corrected for its size, with r²SCAN's changes of energy in a larger supercell of 168 atoms", "program": "VASP 6.6.1, with our DFT code for the band gap and the permittivities, and pydefect 0.10.1 for the correction", "known_error": "This sort of defect wasn't checked systematically, but donors' levels deeper than 0.1 eV were 0.3 eV from measured ones on average, and anion vacancies' 0.5 eV; those tests had no larger supercell and no relaxation in the hybrid. This method failed a later check on impurities of many sorts, though it would have passed without the cases in Ge. It missed 11 of 52 measured levels, and we allowed at most a fifth. With each missed one put at a band edge, it was off by 17% of the gap on average, and a guess of mid-gap by 24%. That leaves out 54 more, which it hadn't settled or hadn't been run for. Of the 33 in hosts other than Ge it missed 2, and was off by 9%, against that guess's 24%."}, "notes": ["No charge more negative than −2 was calculated, so any level at which this Zn takes electrons into its own s shell is missing. Each charge's spin was chosen at a k-point that splits degenerate levels, and in PBEsol unless another came close there, so a higher one may be the true one. Only the nearest neighbours are listed, so longer bonds may be left out.", "The remaining notes are on the crystal's structure and ground state.", "The gap in r²SCAN is typically 20 to 30% too narrow, by our tests."], "caution": "Some of these results are doubtful; see the notes after them.", "structure": {"cell": {"a": 7.606, "c": 2.906}, "sites": [["Si", "6h", 0.1755, 0.4061, 0.25], ["N", "2c", "1/3", "2/3", 0.25], ["N", "6h", 0.3303, 0.2991, 0.25]], "relaxed_in": "r²SCAN", "starting_structure": "a measured one from the Crystallography Open Database"}, "values": {"host_band_gap_eV": 5.77, "stable_charges": [0, -1, -2], "further_charges_may_be_stable": true, "transition_levels": [{"charges": "0/-1", "above_valence_band_eV": 0.74, "below_conduction_band_eV": 5.03}, {"charges": "-1/-2", "above_valence_band_eV": 1.55, "below_conduction_band_eV": 4.22}], "capture_of_a_carrier": {"charge_before": -1, "captures": "electron", "zero_phonon_line_eV": 4.22, "relaxation_energy_eV": 0.84, "mean_phonon_energy_meV": 93, "huang_rhys_factor": 9.1, "classical_barrier_to_nonradiative_capture_eV": 3.41, "emission_peak_if_radiative_eV": 3.38, "emission_width_at_300_K_eV": 0.68}}, "ground_state": {"method": "r²SCAN", "program": "our DFT code", "energy_above_hull_meV_per_atom": 0, "magnetic_order": "none"}, "notes_on_the_results": {"notes": ["Charges from +2 to −2 were calculated, in a supercell of 84 atoms whose images lie 9.6 Å apart. There, at one mean-value k-point, away from Γ, VASP relaxed 29 defect structures with PBEsol, and then, with r²SCAN, the best at each charge that the defect held. A relaxation stops, often at its first step in the second functional, once it is predicted to gain under 4 meV more in the first or 8 meV in the second, and that gain is counted. One that runs out of steps may have up to 50 meV left. The size correction (after Kumagai and Oba) uses a static permittivity of 7.7.", "VASP then relaxed the perfect cell and five of the defect's structures in HSE06, on the same lattice. The perfect cell's atoms hardly moved. The valence-band top is the perfect cell's highest level, moved by r²SCAN's step from its k-point to the true top, and the gap of 5.8 eV is HSE06's by our DFT code.", "With r²SCAN, VASP also relaxed the states that are stable or nearly so in a larger supercell, of 168 atoms whose images lie 13.2 Å apart, and corrected them likewise. That changed their energies by −0.05 eV at 0, 0.00 eV at −1 and +0.01 eV at −2. HSE06 wasn't run in that cell, and its energies at those charges are given the same changes.", "As the Fermi level rises through the gap, the defect's charge goes from 0 to −1, then −2. (0/−1) lies 0.74 eV above the valence-band top and 5.03 eV below the conduction-band bottom. (−1/−2) lies 1.55 eV above the valence-band top and 4.22 eV below the conduction-band bottom. No positive state was found to be stable in the gap (though the crossing (+1/0) lies only 0.04 eV inside the valence band).", "Counting from the valence-band top, the study from r²SCAN's energies, in the same gap, has (0/−1) at 1.03 eV; (−1/−2) at 1.73 eV.", "At a charge of −2, it has 4 N at 1.93 Å, where Si had 4 N at 1.73 Å. At a charge of −1, with one unpaired electron and 68% of the atoms' spin on one N, it has 4 N at 1.91 to 1.98 Å, where Si had 4 N at 1.73 Å. At a charge of 0, with two unpaired electrons and 67% of the atoms' spin on two N, it has 4 N at 1.89 to 1.99 Å, where Si had 4 N at 1.73 Å.", "The defect's own relaxation in HSE06 gained 0.01 eV at +2, 0.24 eV at +1, 0.09 eV at 0, 0.02 eV at −1 and 0.00 eV at −2.", "At a charge of −1 the defect can capture an electron from the conduction-band bottom, which frees 4.22 eV. The atoms then move, by 1.0 amu^½ Å in mass-weighted distance, and give 0.84 eV to phonons, so the emission peaks at 3.38 eV. Of that relaxation, 0.24 eV is the correction for the cell's size, mostly for the ions' polarisation beyond it. The motion and its forces are only those within the cell. By the forces that set off that motion, the phonons' mean energy is 93 meV, and so the Huang–Rhys factor is 9.1. That makes the band 0.66 eV wide at half its height in the cold, and 0.68 eV at 300 K. The two states' parabolas cross 3.4 eV up, which is the classical barrier to capture without light. Any error in HSE06's gap passes into these energies. Stiff modes rule the phonons' mean energy, so the Huang–Rhys factor is a lower bound. In our one test, HSE06 put the emission of C in GaN 0.6 eV too low.", "HSE06 often makes so wide a gap too narrow, by a few tenths of an eV or, in the widest, by over 2 eV, so levels may lie further from one edge or both than is given, and one just inside the true gap may be missed.", "The functionals r²SCAN, HSE06 and DD-RSH-CAM agree that this defect can turn negative (an acceptor level), and that it is stable at a charge of 0, −1 and −2. A level counts here however deep it is, and needn't dope the crystal. Further charges may be stable in each. Of the levels that can be compared, (0/−1) differs most: r²SCAN, HSE06 and DD-RSH-CAM put it 18%, 13% and 21% of the way up their gaps, and differ by 8% of the gap. These results aren't independent: each hybrid starts from r²SCAN's structures and spins and tries no other charge, and r²SCAN takes HSE06's band edges.", "Across a series of dopants on Si's site in this crystal, r²SCAN, HSE06 and DD-RSH-CAM mostly agree on the trend of the levels that all three give as values. Among 17 dopants, 121 pairs of those levels have the same charges and lie at least 5% of the gap apart in some functional, and all three put 120 of these pairs in the same order. That leaves out any level that one of them doesn't settle, on which they may agree less. On whether a dopant can turn positive, negative, both or neither anywhere in the gap, they agree for 11 of the 12 whose stable charges all three give."]}, "run_times": {"this_property": ["Our DFT code, r²SCAN single point (14 atoms, 72 k-points): 5 s on 4 vCPUs (AMD EPYC).", "Our DFT code, HSE06 single point with band energies (14 atoms, 63 k-points, bands at 6 k-points): 34 s on 16 vCPUs (AMD EPYC).", "Our DFT code, r²SCAN single point with band energies (14 atoms, 160 k-points, bands at 4 k-points): 6 s on 4 vCPUs (AMD EPYC).", "Our DFT code, r²SCAN DFPT Γ-point phonons, permittivity and Born charges with their ground state (14 atoms, 72 k-points, further k-points of its own for the field's response): 18 s on 16 vCPUs (AMD EPYC).", "pydefect, finite-size charge corrections, 32 runs: 2 to 5 s each on 4 vCPUs, summing to 91 s.", "Its runs, timed or not, include those on the perfect crystal, and the semilocal search for the defect's structures."]}}